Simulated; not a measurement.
{"formula": "Na2MgRhO4", "space_group": "P2/m", "property": "band gap", "method": {"name": "HSE06, without phonons or spin–orbit coupling", "program": "dft", "known_error": "In our one test on a magnet of a 4d or 5d metal HSE06's gap was about 2 eV wider than the measured one, and in 44 magnetic insulators of 3d metals it missed by 0.7 eV on average."}, "notes": ["The least direct gap is taken within one spin.", "An atomic sphere holds only a third to three quarters of a 4d or 5d ion's spin.", "Coordinates of k are in the reciprocal axes of the conventional cell.", "The remaining notes are on the crystal's structure and ground state.", "Without a U, r²SCAN can turn an insulating oxide or halide with moments into a metal.", "r²SCAN can give a metal moments that are too large, or that the real one lacks, and can choose the wrong order."], "caution": "Some of these results are doubtful; see the notes after them.", "structure": {"cell": {"a": 5.222, "b": 3.082, "c": 5.554, "beta": 108.68}, "sites": [["Na", "1a", 0, 0, 0], ["Na", "1e", 0.5, 0.5, 0], ["Mg", "1f", 0, 0.5, 0.5], ["Rh", "1g", 0.5, 0, 0.5], ["O", "2m", 0.2439, 0, 0.7023], ["O", "2n", 0.2761, 0.5, 0.2973]], "relaxed_in": "r²SCAN", "starting_structure": "a calculated one from the Alexandria database"}, "values": {"band_gap_eV": 1.11, "gap_type": "indirect", "valence_top_at": "zone-boundary point k = (0, 0.5, 0)", "conduction_bottom_at": "zone-boundary point k = (0, 0.5, 0.5)", "least_direct_gap_eV": 1.16, "least_direct_gap_at": "zone-boundary point k = (0, 0.5, 0)", "sizes_of_the_largest_moments_within_atomic_spheres_μB": {"Rh": 0.58, "O": 0.12}}, "ground_state": {"method": "r²SCAN", "program": "dft", "energy_above_hull_meV_per_atom": 4, "band_gap_eV": 0.0, "magnetic_order": "ferromagnetic", "kind_of_order_is_decided_in_this_method": false}, "notes_on_the_results": {"notes": ["Both edges belong to the minority spin.", "HSE06 can hold up moments and open a false gap in a compound of a 4d or 5d metal that is really a metal, as many ruthenates and molybdates are.", "The structure was relaxed as a metal's, since r²SCAN leaves it no gap.", "The remaining notes are on the crystal's structure and ground state.", "The magnetic order is undecided, since the lowest states are too close to rank with confidence.", "The ground state leaves out spin–orbit coupling, which is strong on Rh, and can change or remove the moments, and with them the order and any gap."]}, "run_times": {"this_property": ["HSE06 single point with band energies, 2 runs (8 atoms, 180 k-points, spin-polarised): 16 s (bands at 5 k-points) and 42 s (bands at 18 k-points) on 16 vCPUs."]}}